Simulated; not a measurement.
{"formula": "TaFeCo", "space_group": "Imma", "property": "electric field gradients and quadrupole couplings", "method": {"name": "r²SCAN", "program": "dft", "known_error": "In our tests on 74 crystals, none a known magnet or with a U, 83 quadrupole couplings lay typically 10% from the measured ones, but small ones can be far off, and in four salts with nearly degenerate d orbitals Fe's Mössbauer splittings were mostly 1.6 to 3 times too large."}, "notes": ["The gradients are for atoms at rest. Vzz is the tensor's principal value of largest size. A coupling is the size of eQVzz/h, for the isotope's tabulated quadrupole moment Q (Stone, IAEA, INDC(NDS)-0833, 2021).", "Spin–orbit coupling is left out, which can move the gradients at and beside Ta. In our tests it moved some heavy elements' by next to nothing, and Bi's in Bi₂Se₃ by over half.", "The gradients are those of the magnetic state, whose order, uneven filling of the orbitals or slight distortion can give a site a gradient or an asymmetry that the structure's symmetry forbids. Where it makes a site's atoms differ, the largest is given. An NQR line leaves out the hyperfine field of that order, which would split it.", "The remaining notes are on the crystal's structure and ground state.", "r²SCAN puts the magnetic metals Cr, Fe and Co too low in energy beside many of their compounds, so one that has been made can seem unstable, most of all where that element is among its competing phases.", "r²SCAN can give a metal moments that are too large, or that the real one lacks, and can choose the wrong order."], "caution": "Some of these results are doubtful; see the notes after them.", "structure": {"cell": {"a": 4.754, "b": 4.941, "c": 6.674}, "sites": [["Ta", "4e", 0, 0.25, 0.6198], ["Fe", "4c", 0.25, 0.25, 0.25], ["Co", "4a", 0, 0, 0]], "relaxed_in": "r²SCAN", "starting_structure": "a calculated one from the Alexandria database"}, "values": {"sites": {"Ta": {"Vzz_1e21_V_per_m2": -2.8, "asymmetry": 0.53, "isotope": "181Ta", "quadrupole_coupling_size_MHz": 214, "highest_NQR_line_MHz": 44.6}, "Fe": {"Vzz_1e21_V_per_m2": -3.48, "asymmetry": 0.58}, "Co": {"Vzz_1e21_V_per_m2": -3.59, "asymmetry": 0.15, "Vzz_axis": "at 40° to its shortest bond (to Fe)", "isotope": "59Co", "quadrupole_coupling_size_MHz": 36.5, "highest_NQR_line_MHz": 7.8}}}, "ground_state": {"method": "r²SCAN", "program": "dft", "energy_above_hull_meV_per_atom": 87, "magnetic_order": "ferromagnetic", "kind_of_order_is_decided_in_this_method": false}, "notes_on_the_results": {"notes": ["By Löwdin's projections, Co's d orbitals hold 7.79 electrons, and dxy + dx²−y² − (dxz + dyz)/2 − dz² is −0.03, with z along the axis of Vzz. These counts move charge from anions to cations, so they compare only between sites with like neighbours, and to about 0.03 electron. A positive imbalance makes Vzz more positive, but uneven p orbitals, which aren't counted, often outweigh it.", "At Ta and Fe, a coarser mesh of k-points may change the gradient by up to a quarter, or by 0.04 × 10²¹ V/m² where it is small.", "The remaining notes are on the crystal's structure and ground state.", "The magnetic order is undecided, since the lowest states are too close to rank with confidence."]}, "run_times": {"this_property": ["r²SCAN single point with electric field gradients, 2 runs (6 atoms, spin-polarised): 58 s (2,400 k-points) and 1.7 min (17×17×17 k-mesh) on 16 vCPUs (AMD EPYC).", "r²SCAN single point (6 atoms, 1,152 k-points, spin-polarised): 1.7 min on 4 vCPUs (AMD EPYC).", "Together these used 50 vCPU-minutes."]}}